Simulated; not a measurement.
{"formula": "La3MnAlSe7", "space_group": "P6_3", "property": "altermagnetism and spin splitting", "method": {"name": "r²SCAN+rVV10", "program": "dft", "known_error": "Its classing of a given order agreed with a second analysis for all 137 antiferromagnets in our tests, and r²SCAN overstated the largest splitting by 40% in the one metal that we set against photoemission (Yang et al., arXiv:2405.12575)."}, "notes": ["These values belong to the calculated collinear order, which may well not be the real one, and another order would have others.", "The remaining notes are on the crystal's structure and ground state.", "Without a U, the gap in r²SCAN+rVV10 of a compound with moments on an open d shell can be several times too narrow.", "r²SCAN+rVV10 can choose the wrong magnetic order, or give one to a crystal that really has none."], "caution": "Some of these results are doubtful; see the notes after them.", "values": {"is_altermagnet": true, "largest_spin_moment_within_a_sphere_μB": 4.32, "wave_type": "g", "mean_splitting_in_the_top_1_eV_of_filled_states_eV": 0.029, "mean_splitting_in_the_bottom_1_eV_of_empty_states_eV": 0.007, "largest_splitting_in_those_filled_states_eV": 0.12, "is_clearly_below_other_sorts_of_order": false, "best_other_order_less_best_altermagnet_meV_per_magnetic_atom": 0.1}, "structure": {"cell": {"a": 10.582, "c": 6.339}, "sites": [["La", "6c", 0.1456, 0.3749, 0], ["Mn", "2a", 0, 0, 0.2841], ["Al", "2b", "1/3", "2/3", 0.4156], ["Se", "2b", "1/3", "2/3", 0.7855], ["Se", "6c", 0.0942, 0.2391, 0.5428], ["Se", "6c", 0.0949, 0.5755, 0.2724]], "relaxed_in": "r²SCAN+rVV10", "starting_structure": "a guess, made by putting other elements into another crystal's structure, and relaxing or resizing it with learned potentials"}, "ground_state": {"method": "r²SCAN+rVV10", "program": "dft", "energy_above_hull_meV_per_atom": 0, "magnetic_order": "antiferromagnetic"}, "notes_on_the_results": {"notes": ["In the calculated order, spins are opposed in all of the Mn–Mn pairs at 3.17 Å. The real crystal's pattern can be another.", "It is an altermagnet, of g-wave type. No translation or inversion takes one spin's atoms to the other's, but a sixfold screw rotation does. So the two spins' bands are split, with a sign that changes across four surfaces through Γ. Of the orders that were searched, the best that isn't an altermagnet lies within 0.5 meV per Mn of it, which is too close to rank. That compares the best order of each sort on the structure and k-points of the search's rougher runs, and so leaves out what each gains by relaxing. The two oppose about the same shares of the near pairs of spins, so a list of orders by those shares may show them as one. An order that alternates from cell to cell is no altermagnet. For each of the 3 distinct ways to double the cell, the one that is most like this order was also run, with no atom moved from this order's own relaxed structure. The lowest of those, which alternates across the (100) planes, lies within 0.5 meV per Mn of it, which is too close to rank. The energy that is given for the best other order counts the lowest of the doubled cells too.", "The splittings leave out spin–orbit coupling, and are between each band and the same band of the other spin at its k-point. A mean splitting is over a mesh of 251 k-points that is skewed to keep off the planes where symmetry allows no splitting. The largest splitting found in the top 1 eV of the filled states is 0.12 eV, between −1.01 and −0.89 eV from the valence top, at a point near k = (0.25, 0.17, 0.38). Bands are paired in order of energy, which understates a splitting where they cross. Here k is in the reciprocal axes of the conventional cell."]}, "run_times": {"this_property": ["r²SCAN+rVV10 single point with band energies (24 atoms, 96 k-points, bands at 125 k-points, spin-polarised): 3.1 min on 16 vCPUs (AMD EPYC).", "r²SCAN+rVV10 single point, 3 runs (48 atoms, 48 k-points, spin-polarised): 55 s to 1.8 min each on 16 vCPUs (AMD EPYC), summing to 4.4 min.", "Together these used 2.0 vCPU-hours."]}}